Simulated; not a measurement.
{"formula": "Ga4O3(BO3)2", "space_group": "C2/m", "property": "effective masses", "method": {"name": "r²SCAN without spin–orbit coupling or phonons, as the bare bands' conductivity masses, averaged over each edge's carriers at 300 K", "program": "The DFT code and BoltzTraP2 26.3.1", "known_error": "We have no test on bands as narrow as its holes', whose masses depend strongly on the functional, and whose real carriers often hop as small polarons, while in our tests the electrons' masses of 12 semiconductors were 8% off HSE06's."}, "notes": ["A carrier's mass is the harmonic mean over directions.", "The distance to the next band is the least at one k-point, among the states within 0.1 eV of the edge.", "Values are capped at 50 mₑ. A heavier mass is only rough, and the interpolation's noise can make it far too light.", "Coordinates of k are in the reciprocal axes of the conventional cell.", "The remaining notes are on the crystal's structure and ground state.", "The gap in r²SCAN is typically 20 to 30% too narrow, by our tests."], "structure": {"cell": {"a": 15.751, "b": 5.639, "c": 11.114, "beta": 133.93}, "sites": [["Ga", "4e", 0.25, 0.25, 0], ["Ga", "4f", 0.25, 0.25, 0.5], ["Ga", "4i", 0.0034, 0, 0.2655], ["Ga", "4i", 0.1314, 0, 0.1353], ["B", "4i", 0.2901, 0, 0.79], ["B", "4i", 0.4971, 0, 0.2983], ["O", "4i", 0.0038, 0, 0.9008], ["O", "4i", 0.1558, 0, 0.8711], ["O", "4i", 0.211, 0, 0.3665], ["O", "4i", 0.2737, 0, 0.6497], ["O", "4i", 0.3762, 0, 0.1646], ["O", "8j", 0.0629, 0.291, 0.3708], ["O", "8j", 0.2004, 0.2851, 0.1397]], "relaxed_in": "r²SCAN", "starting_structure": "a calculated one from the Alexandria database"}, "values": {"electron_mass_mₑ": 0.44, "electron_masses_by_direction_mₑ": {"along b": 0.38, "at 16° from the normal to the bc plane": 0.46, "at 16° from c": 0.48}, "electron_density_of_states_mass_mₑ": 0.44, "effective_density_of_conduction_states_at_300_K_per_cm3": 7.2e+18, "conduction_bottom_at": "Γ", "distance_to_the_next_conduction_band_eV": 2.14, "hole_mass_mₑ": 8.4, "hole_masses_by_direction_mₑ": {"along b": 4.9, "at 2° from the normal to the ab plane": 7.1, "at 2° from a": "over 50"}, "hole_density_of_states_mass_mₑ": 8.0, "effective_density_of_valence_states_at_300_K_per_cm3": 5.6e+20, "valence_top_at": "zone-boundary point k = (1, 0, −0.5)", "distance_to_the_next_valence_band_eV": 0.01}, "ground_state": {"method": "r²SCAN", "program": "dft", "energy_above_hull_meV_per_atom": 76, "magnetic_order": "none"}, "notes_on_the_results": {"notes": ["The valence band comes within 0.02 eV of its top at Γ too.", "Holes, whose edge lies at the zone-boundary point k = (1, 0, −0.5): 4.89 mₑ along b, 7.09 at 2° from the normal to the ab plane and 83 at 2° from a, with a harmonic mean of 8.39. Their band comes within 0.02 eV of that edge at Γ, where the gap counts as direct. Their density-of-states mass, with all bands and valleys, is 7.96 mₑ. At the edge's own wavevector, the next band lies 0.13 eV lower. Among the states within 0.1 eV of the edge, that vertical distance falls to about 0.01 eV.", "The remaining notes are on the crystal's structure and ground state.", "Another structure of this formula, one from the Materials Project in space group Cm, lies 45 meV per atom below the crystal."]}, "run_times": {"this_property": ["r²SCAN single point with band energies, 6 runs (30 atoms, 24 k-points): from 11 s (bands at 43 k-points) to 35 s (bands at 320 k-points) on 16 vCPUs (AMD EPYC), summing to 2.5 min.", "BoltzTraP2, band interpolation and Boltzmann transport (30 atoms, 6 bands, 454 irreducible k-points): 14 s on 4 vCPUs (AMD EPYC).", "Together these used 40 vCPU-minutes."]}}